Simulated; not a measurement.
{"formula": "Nd2CuO4", "space_group": "I4/mmm", "property": "the optical frequencies, with the atoms that move in each", "method": {"name": "lattice dynamics at Γ, starting from the crystal as relaxed in r²SCAN+D3", "program": "our DFT code", "run_in": "r²SCAN+D3", "as_run": ["Our DFT code calculated the vibrations at Γ from displacements in r²SCAN+D3, for the relaxed crystal, in its magnetic order and averaged over that order's domains."], "in_general": "The harmonic frequencies at the zone centre of the primitive cell are calculated in the ground state's own method and magnetic order, for a metal or an insulator. They leave out the longitudinal shift, anharmonicity and the rest of the zone, so they can't show that a crystal is stable. Against 15 or more crystals' measurements, r²SCAN's and HSE06's highest frequency was typically 2 or 3% off, more if soft. Our DFT code gives the force constants, or VASP the forces on displaced atoms, from which our own scripts take them. The scripts impose the crystal's symmetry and the acoustic sum rule, and find the modes.", "caveats": ["Our PAW files hold the 4f electrons of Nd in the core, as those of a trivalent ion, so its 4f moments and levels are left out unless a method treats that shell by name."]}, "notes": ["Our DFT code calculated the vibrations at Γ from displacements in r²SCAN+D3, for the relaxed crystal, in its magnetic order and averaged over that order's domains."], "values": {"lowest_optical_vibration_at_Γ_in_cm⁻¹": 125, "highest_vibration_at_Γ_without_the_longitudinal_shift_in_cm⁻¹": 519}, "structure": {"cell": {"a": 3.938, "c": 12.214}, "sites": [["Nd", "4e", 0, 0, 0.3513], ["Cu", "2a", 0, 0, 0], ["O", "4c", 0, 0.5, 0], ["O", "4d", 0, 0.5, 0.25]], "relaxed_in": "r²SCAN+D3", "starting_structure": "a measured one from the Crystallography Open Database"}, "notes_on_the_results": {"notes": ["Optical vibrations at Γ in cm⁻¹, each with the element that has the largest share of its kinetic energy: 125 (×2, 99% Nd), 126 (×2, 54% Cu), 137 (77% Cu), 233 (100% Nd), 279 (85% O), 281 (100% O), 298 (×2, 81% O), 352 (100% O), 371 (×2, 89% O), 498 (×2, 89% O), 517 (97% O), 519 (×2, 99% O). In a polar crystal these are the transverse frequencies.", "Each element's frequency in cm⁻¹, if one of its atoms moved in every primitive cell, all in step, with the other atoms held, as a root mean square over sites and directions: Nd 151, Cu 209 and O 398. That leaves out the forces between an atom and its own copies, the nearest 3.9 Å away, so an atom that moved alone could be far faster. The root mean square of all the frequencies at Γ, with the three acoustic ones as zero, is 322 cm⁻¹."]}, "run_times": {"this_calculation": ["Our DFT code, r²SCAN+D3 finite-difference Γ-point phonons with their ground state (14 atoms, 128 k-points, spin-polarised): 5.1 min on 16 vCPUs (AMD EPYC)."]}}